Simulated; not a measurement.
{"formula": "Ge", "space_group": "Fd-3m", "property": "sound speeds, the Debye temperature, and rough estimates of the thermal conductivity", "method": {"name": "Christoffel's equation for sound, starting from the crystal as relaxed in r²SCAN", "program": "VASP 6.6.1", "run_in": "r²SCAN", "by_quantity": ["Debye temperature, longitudinal speed of sound, transverse speed of sound: r²SCAN, from the elastic constants"], "in_general": "The elastic constants, from strained cells in the ground state's own method, give the speeds and the Debye temperature. Cahill's model gives the conductivity of a glass, and Slack's formula a rough one for the crystal, with no scattering calculated and the anharmonicity guessed from Poisson's ratio. In our test on 51 measured crystals, with r²SCAN's elastic constants, Slack's was typically off by a factor of 2.6, either way. The ground state's own program gives the stresses. Our own scripts fit the elastic constants to them, and apply the published formulas."}, "structure": {"origin_choice": 2, "cell": {"a": 5.676}, "sites": [["Ge", "8a", 0.125, 0.125, 0.125]], "relaxed_in": "r²SCAN", "starting_structure": "a measured one from the Crystallography Open Database"}, "values": {"longitudinal_sound_speed_of_a_polycrystal_in_km/s": 5.26, "shear_sound_speed_of_a_polycrystal_in_km/s": 3.23, "Debye_mean_of_the_sound_speeds_in_km/s": 3.55, "highest_sound_speed_in_any_direction_in_km/s": 5.55, "lowest_sound_speed_in_any_direction_in_km/s": 2.78, "acoustic_impedance_of_a_polycrystal_in_MRayl": 27.8, "Debye_temperature_from_the_elastic_constants_in_K": 372, "least_lattice_thermal_conductivity_at_300_K_by_Cahill's_model_in_W/(m_K)": 0.74, "lattice_thermal_conductivity_at_300_K_by_Slack's_formula_in_W/(m_K)": 45.5}, "notes_on_the_results": {"notes": ["Sound, from the elastic constants by VASP's r²SCAN: in a polycrystal 5.26 km/s lengthwise and 3.23 in shear, from a bulk modulus of 72.5 GPa, a shear modulus of 55.2 GPa and a density of 5.28 g/cm³. Its acoustic impedance is 27.8 MRayl.", "The three waves' speeds in km/s are 4.90, 3.58 and 3.58 along a. Over all directions they range from 2.78 to 5.55.", "Debye temperature: 372 K, from a mean speed of 3.55 km/s, which is over the single crystal's directions and weights the slowest waves most.", "Cahill's model gives 0.74 W/(m K) at 300 K for the conductivity that its lattice would have as a glass, which is roughly the least that it could have.", "Slack's formula gives 45 W/(m K) at 300 K, for 2 atoms in the primitive cell and a Grüneisen parameter of 1.27, which is only guessed from Poisson's ratio, 0.20. No scattering of phonons was calculated."]}, "run_times": {"this_calculation": ["The learned potential PET-OMat, finite-difference Hessian to precondition DFT's relaxation, 2 runs (2 atoms): 6 to 7 s each on 4 vCPUs (AMD EPYC).", "VASP, r²SCAN relaxation in a fixed cell for the elastic constants, 2 runs (2 atoms, 20×20×20 k-mesh): 5.3 min (2 steps) and 6.0 min (3 steps) on 16 vCPUs (AMD EPYC).", "Together these used 3.0 vCPU-hours."]}}